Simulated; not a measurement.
{"formula": "C12H12O6P2", "space_group": "P2_1/c", "property": "band gap", "method": {"name": "HSE06, without phonons or spin–orbit coupling, but for the values that name the coupling", "program": "dft", "known_error": ""}, "notes": ["HSE06's band edges were sought on its k-mesh, at points where the ground state's bands lie at or near their edges, and where its own levels pointed to a narrower gap. So a place that symmetry doesn't fix is usually taken from those bands, and is only rough.", "Coordinates of k are in the reciprocal axes of the conventional cell."], "structure": {"cell": {"a": 13.05, "b": 6.896, "c": 6.628, "beta": 100.14}, "sites": [["C", "4e", 0.0498, 0.0019, 0.461], ["C", "4e", 0.0544, 0.0698, 0.2632], ["C", "4e", 0.143, 0.562, 0.0814], ["C", "4e", 0.1478, 0.0785, 0.1913], ["C", "4e", 0.2366, 0.5543, 1.01], ["C", "4e", 0.2401, 0.0181, 0.3146], ["H", "4e", 0.0153, 0.6182, 0.3373], ["H", "4e", 0.1447, 0.6183, 0.2344], ["H", "4e", 0.1488, 0.1319, 0.0377], ["H", "4e", 0.307, 0.6053, 0.107], ["H", "4e", 0.3636, 0.1139, 0.9041], ["H", "4e", 0.4909, 0.6766, 0.7848], ["P", "4e", 0.3604, 0.0408, 0.2245], ["O", "4e", 0.3367, 0.0085, 0.9886], ["O", "4e", 0.4087, 0.2382, 0.2753], ["O", "4e", 0.4249, 0.6308, 0.83]], "relaxed_in": "r²SCAN+rVV10", "starting_structure": "a measured one from the Crystallography Open Database"}, "values": {"band_gap_eV": 3.83, "gap_type": "indirect", "valence_top_at": "Γ", "conduction_bottom_at": "near k = (0.35, 0, −0.22)", "least_direct_gap_eV": 3.89, "least_direct_gap_at": "zone-boundary point k = (0.5, 0, 0)", "band_gap_with_spin_orbit_eV": 3.83}, "ground_state": {"method": "r²SCAN+rVV10", "program": "dft", "energy_above_hull_meV_per_atom": 107, "band_gap_eV": 3.19, "magnetic_order": "none"}, "notes_on_the_results": {"notes": ["At their nearest, the two edges' k-points lie 0.25 Å⁻¹ apart.", "Spin–orbit coupling doesn't change the gap in r²SCAN on this structure, and so is taken not to change HSE06's."]}, "run_times": {"this_property": ["HSE06 single point with band energies (64 atoms, 12 k-points, bands at 7 k-points): 40 s on 16 vCPUs (Intel Xeon).", "r²SCAN single point, 2 runs (64 atoms): 7 s (24 k-points) and 13 s (72 k-points) on 16 vCPUs (AMD EPYC).", "r²SCAN single point with band energies, 2 runs (64 atoms, 24 k-points): 13 s (bands at 30 k-points) and 20 s (bands at 55 k-points) on 16 vCPUs (AMD EPYC).", "r²SCAN+SOC single point with band energies (64 atoms, 24 k-points, with a search for the band edges over many further k-points): 30 s on 16 vCPUs (AMD EPYC).", "Together these used 33 vCPU-minutes.", "Of these, the runs added for a study of the band edges with spin–orbit coupling (methods run: r²SCAN, r²SCAN+SOC) used 22 vCPU-minutes.", "A calculation may also rest on runs that weren't added for it."]}}